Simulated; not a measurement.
{"formula": "Mo2Mn4Al3C3", "space_group": "C2/c", "property": "electric field gradients and quadrupole couplings", "method": {"name": "r²SCAN", "program": "dft", "known_error": "In our tests on 74 crystals, none a known magnet or with a U, 83 quadrupole couplings lay typically 10% from the measured ones, but small ones can be far off, and in four salts with nearly degenerate d orbitals Fe's Mössbauer splittings were mostly 1.6 to 3 times too large."}, "notes": ["The gradients are for atoms at rest. Vzz is the tensor's principal value of largest size. A coupling is the size of eQVzz/h, for the isotope's tabulated quadrupole moment Q (Stone, IAEA, INDC(NDS)-0833, 2021). A site's number counts its element's sites in the structure's order.", "The gradients are those of the magnetic state, whose order, uneven filling of the orbitals or slight distortion can give a site a gradient or an asymmetry that the structure's symmetry forbids. Where it makes a site's atoms differ, the largest is given. An NQR line leaves out the hyperfine field of that order, which would split it.", "The remaining notes are on the crystal's structure and ground state.", "r²SCAN can give a metal moments that are too large, or that the real one lacks, and can choose the wrong order."], "caution": "Some of these results are doubtful; see the notes after them.", "values": {"sites": {"Mo": {"Vzz_1e21_V_per_m2": 5.4, "asymmetry": 0.13, "isotope": "95Mo", "quadrupole_coupling_size_MHz": 2.87, "highest_NQR_line_MHz": 0.859}, "Mn1": {"Vzz_1e21_V_per_m2": -1.48, "asymmetry": 0.56, "isotope": "55Mn", "quadrupole_coupling_size_MHz": 11.8, "highest_NQR_line_MHz": 3.36}, "Mn2": {"Vzz_1e21_V_per_m2": -1.57, "asymmetry": 0.21, "isotope": "55Mn", "quadrupole_coupling_size_MHz": 12.5, "highest_NQR_line_MHz": 3.72}, "Al1": {"Vzz_1e21_V_per_m2": -2.87, "asymmetry": 0.78, "Vzz_axis": "at 36° to its shortest bond (to Mn)", "isotope": "27Al", "quadrupole_coupling_size_MHz": 10.2, "highest_NQR_line_MHz": 2.79}, "Al2": {"Vzz_1e21_V_per_m2": -2.96, "asymmetry": 0.78, "Vzz_axis": "at 36° to its shortest bond (to Mn)", "isotope": "27Al", "quadrupole_coupling_size_MHz": 10.5, "highest_NQR_line_MHz": 2.88}, "C1": {"Vzz_1e21_V_per_m2": -0.84, "asymmetry": 0.7}, "C2": {"Vzz_1e21_V_per_m2": 0.08, "asymmetry": 0.95}}}, "structure": {"cell": {"a": 8.726, "b": 5.085, "c": 13.201, "beta": 102.7}, "sites": [["Mo", "8f", 0.0531, 0.0842, 0.905], ["Mn", "8f", 0.1108, 0.4168, 0.0849], ["Mn", "8f", 0.2224, 0.4166, 0.4152], ["Al", "4e", 0, 0.5366, 0.25], ["Al", "8f", 0.1899, 0.1094, 0.2501], ["C", "4c", 0.25, 0.25, 0], ["C", "8f", 0.0843, 0.2518, 0.4999]], "relaxed_in": "r²SCAN", "starting_structure": "a calculated one from the Open Quantum Materials Database"}, "ground_state": {"method": "r²SCAN", "program": "dft", "energy_above_hull_meV_per_atom": 67, "magnetic_order": "ferrimagnetic"}, "notes_on_the_results": {"notes": ["By Löwdin's projections, Al1's p orbital along the axis of Vzz holds 0.97 electrons, and the two across it 0.72 each on average; Al2's p orbital along the axis of Vzz holds 0.97 electrons, and the two across it 0.71 each on average. These counts move charge from anions to cations, so they compare only between sites with like neighbours, and to about 0.03 electron. In our tests such counts followed large changes of a gradient, but not always those of about 10%.", "At Mo, Mn1, Mn2, C1 and C2, a coarser mesh of k-points may change the gradient by up to a quarter, or by 0.04 × 10²¹ V/m² where it is small.", "Where the asymmetry is near 1, Vzz's sign and axis say little.", "The remaining notes are on the crystal's structure and ground state.", "Its opposed Mn moments are equal, as in an antiferromagnet, and it counts as ferrimagnetic only because no symmetry relates their sites.", "Against the structure on which the magnetic orders were first compared, the lowest one's relaxation strains the crystal by up to 1.1% and shifts atoms by up to 0.10 Å."]}, "run_times": {"this_property": ["r²SCAN single point with electric field gradients, 2 runs (24 atoms, spin-polarised): 43 s (300 k-points) and 3.6 min (676 k-points) on 16 vCPUs.", "r²SCAN single point (24 atoms, 300 k-points, spin-polarised): 73 s on 16 vCPUs (AMD EPYC).", "Together these used 88 vCPU-minutes."]}}